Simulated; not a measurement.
{"formula": "NaCrSi2O6", "space_group": "C2/c", "property": "Bader charges", "method": {"name": "r²SCAN+U (U = 1 eV on Cr), with Bader's analysis of the density", "program": "our DFT code", "known_error": "In our tests on over 100 crystals, our DFT code's and VASP's mean charges of an element differed by 0.01 e in the median, and by about 0.3 e at most, in perchlorates, where our DFT code's match a calculation with all the electrons."}, "notes": ["Sites are numbered by element in the order of the structure's list, and are given only where an element's atoms differ by 0.05 e or more.", "A Bader charge is not an oxidation state: in a salt it's usually smaller, and in an alloy it also counts how the atoms share the space.", "Our own script averages the atoms' charges, and gives any maximum of the density on a bond between two like atoms of a non-metal or metalloid to those atoms.", "The remaining notes are on the crystal's structure and ground state.", "In our tests on oxides, the gap in r²SCAN with a U missed measured ones by 0.5 eV on average, and was about as often too wide as too narrow.", "r²SCAN+U can choose the wrong magnetic order, or give one to a crystal that really has none."], "caution": "The crystal's structure or ground state is in some doubt; see the notes after the results.", "structure": {"cell": {"a": 9.593, "b": 8.714, "c": 5.28, "beta": 107.68}, "sites": [["Na", "4e", 0, 0.2006, 0.25], ["Cr", "4e", 0, 0.5924, 0.25], ["Si", "8f", 0.2072, 0.0916, 0.7648], ["O", "8f", 0.114, 0.4201, 0.1375], ["O", "8f", 0.1393, 0.2589, 0.6944], ["O", "8f", 0.1467, 0.0097, 0.9899]], "relaxed_in": "r²SCAN+U (U = 1 eV on Cr)", "starting_structure": "a measured one from the Crystallography Open Database"}, "values": {"mean_charges_e": {"Na": 0.89, "Cr": 1.95, "Si": 3.33, "O": -1.58}, "charges_of_unlike_sites_e": {"O1": -1.5, "O2": -1.55, "O3": -1.7}, "mean_basin_volumes_Å3": {"Na": 7.7, "Cr": 7.7, "Si": 2.7, "O": 14.0}}, "ground_state": {"method": "r²SCAN+U", "program": "our DFT code", "energy_above_hull_meV_per_atom": 0, "magnetic_order": "ferromagnetic", "kind_of_order_is_decided_in_this_method": false}, "notes_on_the_results": {"notes": ["The remaining notes are on the crystal's structure and ground state.", "The magnetic order is undecided, since the lowest states are too close to rank with confidence.", "The gap depends on the order: in r²SCAN+U and on the same k-points, another state, with opposed spins and no net moment, has a gap that is 0.12 eV wider."]}, "run_times": {"this_property": ["Our DFT code, r²SCAN+U single point with Bader charges (20 atoms, 240 k-points, spin-polarised): 32 s on 16 vCPUs (AMD EPYC)."]}}